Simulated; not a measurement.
{"formula": "CuCoMnO4", "space_group": "P4_122", "property": "relaxed structure and formation energy", "method": {"name": "r²SCAN+U (U = 3 eV on Cu, 2.3 eV on Co and 1.7 eV on Mn)", "program": "dft", "known_error": "On oxides, oxysalts and halides of mono- and divalent Cu in our tests, each left out of the fit of its elements' energies, it missed measured formation enthalpies by 0.02 eV per atom on average. Its competing phases and elements may have used any of our builds. Put on one zero, their energies agreed within 0.13 meV per atom in nine of ten, but about one magnetic run in fifty ended in another state."}, "notes": ["A learned potential took the relaxation's first steps, and DFT finished it. No distortion of lower symmetry was looked for, except any that an order of spins or orbitals brings, so the crystal may be unstable against one.", "The hull is built from a list of measured and predicted phases of these elements, in the same method. Most of those were relaxed by a learned potential and then loosely by DFT, which in a few left the potential's cell as it was.", "The energies of the metals with a U, and of O₂, F₂ and Cl₂, each have a shift that is fitted to measured formation enthalpies.", "A label such as O1 counts that element's sites, in the structure's order.", "The formation energy is relative to Cu's fitted energy, Co's fitted energy, Mn's fitted energy and O₂'s fitted energy.", "Our list of phases has no other structure of this formula, so none was compared.", "In our tests on oxides, the gap in r²SCAN with a U missed measured ones by 0.5 eV on average, and was about as often too wide as too narrow.", "r²SCAN+U can choose the wrong magnetic order, or give one to a crystal that really has none."], "caution": "Some of these results are doubtful; see the notes after them.", "structure": {"cell": {"a": 5.772, "c": 8.192}, "sites": [["Cu", "4c", 0.2473, 0.2473, 0.375], ["Co", "4a", 0, 0.2486, 0], ["Mn", "4b", 0.5, 0.2454, 0], ["O", "8d", 0.0299, 0.2491, 0.766], ["O", "8d", 0.25, 0.4707, 0.9849]], "relaxed_in": "r²SCAN+U (U = 3 eV on Cu, 2.3 eV on Co and 1.7 eV on Mn)", "before_relaxation": {"source": "a calculated one from the Open Quantum Materials Database", "space_group": "P4_122", "cell": {"a": 5.792, "c": 8.157}, "sites": [["Cu", "4c", 0.2481, 0.2481, 0.375], ["Co", "4a", 0, 0.2467, 0], ["Mn", "4b", 0.5, 0.2436, 0], ["O", "8d", 0.0254, 0.2461, 0.7643], ["O", "8d", 0.2479, 0.4718, 0.9891]]}}, "values": {"formation_energy_eV_per_atom": -1.392, "energy_above_hull_meV_per_atom": 39, "band_gap_eV": 0.58, "gap_is_direct": false, "least_direct_gap_eV": 0.61, "density_g_per_cm3": 5.88, "volume_Å3_per_atom": 9.75, "magnetic_order": "ferromagnetic", "kind_of_order_is_decided_in_this_method": true, "net_moment_μB_per_formula_unit": 3.0, "dimensions_of_bonding": 3, "is_polar": false, "nearest_neighbours_Å": {"Mn–O": 1.91, "Co–O": 1.92, "Cu–O": 1.97}, "neighbours": {"Cu": "4 O (2 at 1.97 and 2 at 1.99 Å) [CuO₄ tetrahedron]", "Co": "6 O (4 at 1.92 and 2 at 1.93 Å) [CoO₆ octahedron, angles 82 to 98°]", "Mn": "6 O (2 at 1.91, 2 at 1.93 and 2 at 1.95 Å) [MnO₆ octahedron, angles 82 to 99°]", "O1": "1 Mn at 1.91 Å, 2 Co at 1.92 Å and 1 Cu at 1.97 Å", "O2": "2 Mn at 1.93 and 1.95 Å, 1 Co at 1.93 Å and 1 Cu at 1.99 Å"}, "shortest_distances_of_other_pairs_Å": {"Co–Mn": 2.88, "Co–Co": 2.88, "Mn–Mn": 2.92, "Cu–Mn": 3.36, "Cu–Co": 3.36, "Cu–Cu": 3.51}, "lowest_mixture_of_other_formulas": [{"formula": "CoMnO3", "space_group": "R-3", "share_of_atoms": 0.714, "formation_energy_eV_per_atom": -1.678, "structure_is_from": "the Materials Project"}, {"formula": "CuO", "space_group": "C2/c", "share_of_atoms": 0.286, "formation_energy_eV_per_atom": -0.813, "structure_is_from": "the Materials Project"}], "energy_above_that_mixture_meV_per_atom": 39}, "notes_on_the_results": {"notes": ["One compound that might be among its lowest competing phases, Cu₂Co₃MnO₈ (structure by analogy, space group P4_332, with 56 atoms in its primitive cell), went uncalculated, so the energy above the hull may be too low.", "Through its 4 O, Cu shares corners with 6 Co and 6 Mn. Through its 6 O, Co shares edges with 2 Co and 4 Mn, and corners with 6 Cu. Through its 6 O, Mn shares edges with 4 Co and 2 Mn, and corners with 6 Cu.", "Occupations of the d shells' natural orbitals, out of 1 for each spin, with U = 2.3 eV on Co and 3 eV on Cu and 1.7 eV on Mn: Cu, majority 0.99 × 2, 0.98 × 3 and minority 0.98 × 2, 0.95, 0.94 × 2; Co, majority 0.99 × 3, 0.35 × 2 and minority 0.99 × 3, 0.33, 0.32; Mn, majority 0.99 × 3, 0.56 × 2 and minority 0.29 × 2, 0.12, 0.09 × 2.", "The band gap is indirect, from Γ to a point near k = (0.43, 0.43, 0). Both edges of the gap belong to the majority spin. The least direct gap within one spin lies at a point near k = (0, 0, 0.18). Here k is in the reciprocal axes of the conventional cell."]}, "run_times": {"relaxation_and_ground_state": ["The learned potential PET-OMat, first guess at the structure, which DFT may not use (28 atoms): 10 s on 4 vCPUs (AMD EPYC).", "r²SCAN+U single point, 9 runs (28 atoms): from 25 s (75 k-points, light settings) to 55 s (36 k-points, spin-polarised) on 4 vCPUs (AMD EPYC), summing to 6.6 min.", "r²SCAN+U single point, 14 runs (spin-polarised): from 19 s (28 atoms, 64 k-points, light settings) to 4.0 min (56 atoms, 96 k-points) on 16 vCPUs (AMD EPYC), summing to 15 min.", "r²SCAN+U search for the lowest filling of the orbitals, 2 runs (28 atoms, 8 k-points, spin-polarised, light settings): 13 to 19 min each on 4 vCPUs (AMD EPYC).", "r²SCAN+U single point, 6 runs (28 atoms, 36 k-points, spin-polarised): 83 s to 5.0 min each on 4 vCPUs (AMD EPYC), summing to 16 min.", "r²SCAN+U relaxation (28 atoms, 64 k-points, spin-polarised, 6 steps): 40 s on 16 vCPUs (AMD EPYC).", "r²SCAN+U single point with band energies, 2 runs (28 atoms, 192 k-points, spin-polarised): 43 s (bands at 16 k-points) and 49 s (bands at 66 k-points) on 16 vCPUs (AMD EPYC).", "Together these used 8.2 vCPU-hours."]}}